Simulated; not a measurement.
{"formula": "NaPb2GaO6", "space_group": "R3", "property": "band gap", "method": {"name": "HSE06, without phonons or spin–orbit coupling, but for the values that name the coupling", "program": "dft", "known_error": "In our tests on 31 oxides and halides of Zn, Cd, Ga, In, Ge, Sn or Sb, HSE06's gap was nearly always narrower than the measured one, by 0.55 eV on average."}, "notes": ["HSE06's band edges were sought on its k-mesh, at points where the ground state's bands lie at or near their edges, and where its own levels pointed to a narrower gap. So a place that symmetry doesn't fix is usually taken from those bands, and is only rough.", "The change that spin–orbit coupling makes to the gap is from HSE06 made self-consistent with it.", "Coordinates of k are in the reciprocal axes of the conventional cell."], "values": {"band_gap_eV": 1.54, "gap_type": "indirect", "valence_top_at": "near k = (0.39, −0.13, 0.37)", "conduction_bottom_at": "Γ", "least_direct_gap_eV": 1.58, "least_direct_gap_at": "Γ", "band_gap_with_spin_orbit_eV": 1.55, "least_direct_gap_with_spin_orbit_eV": 1.58}, "structure": {"cell": {"a": 5.463, "c": 14.597}, "sites": [["Na", "3a", 0, 0, 0], ["Pb", "3a", 0, 0, 0.2157], ["Pb", "3a", 0, 0, 0.7209], ["Ga", "3a", 0, 0, 0.5139], ["O", "9b", 0.027, 0.3349, 0.1164], ["O", "9b", 0.0631, 0.6801, 0.2729]], "relaxed_in": "r²SCAN", "starting_structure": "a calculated one from the Alexandria database"}, "ground_state": {"method": "r²SCAN", "program": "dft", "energy_above_hull_meV_per_atom": 21, "band_gap_eV": 0.83, "band_gap_with_spin_orbit_eV": 0.84, "magnetic_order": "none"}, "run_times": {"this_property": ["HSE06 single point with band energies, 2 runs (10 atoms): 15 s (3×3×3 k-mesh, bands at 2 k-points) and 42 s (5×5×5 k-mesh, bands at 6 k-points) on 16 vCPUs (Intel Xeon).", "HSE06+SOC single point with band energies (10 atoms, 3×3×3 k-mesh, bands at 2 k-points): 1.7 min on 16 vCPUs (Intel Xeon).", "Together these used 43 vCPU-minutes."]}}